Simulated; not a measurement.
{"material": "amorphous Sb₇S₅₀Te₄₃", "nominal_atomic_percent": {"S": 50.0, "Sb": 7.0, "Te": 43.0}, "how_its_cells_were_made": "A learned potential (a NEP) cooled 6 melts of about 99 atoms (starting temperature 1200 K) at 0.7 K/ps, under 0.3 GPa, and another, PET-MAD, annealed them. VASP, in r²SCAN+rVV10 without spin, then relaxed each glass's atoms and volume at 0 K. The melts were cooled under a load, which was chosen to bring six trial glasses near their measured densities. So fast a quench leaves more disorder than a real glass has, and the composition may really crystallise or unmix.", "cell": "Number 5 of 6. One cell's values scatter about the glass's.", "atoms_in_the_cell": {"S": 50, "Sb": 6, "Te": 43}, "structure": {"method": "A learned potential's quench, last relaxed in r²SCAN+rVV10 by our DFT code.", "cubic_cell_side_angstrom": 14.478, "positions_angstrom": {"S": [[9.42, 8.82, 5.78], [3.34, 8.95, 6.45], [13.2, 7.77, 0.99], [10.18, 5.67, 11.82], [1.39, 3.59, 3.02], [4.01, 0.91, 7.55], [3.34, 5.88, 4.89], [4.54, 2.54, 10.37], [3.65, 0.72, 10.92], [13.69, 1.25, 0.2], [3.35, 13.53, 3.41], [8.03, 0.07, 7.87], [6.13, 13.77, 1.07], [10.31, 12.44, 4.75], [10.57, 12.85, 9.25], [4.55, 2.2, 4.21], [6.14, 12.05, 12.28], [9.34, 4.38, 3.62], [14.17, 8.6, 10.22], [12.32, 9.28, 3.69], [7.48, 3.84, 3.0], [10.54, 5.86, 0.73], [1.99, 14.36, 4.66], [1.73, 0.78, 10.4], [12.08, 5.28, 4.64], [11.65, 7.26, 14.21], [5.99, 11.85, 5.51], [13.37, 3.44, 11.1], [1.67, 8.65, 3.08], [11.15, 13.57, 3.25], [5.94, 6.3, 7.49], [5.05, 0.32, 14.22], [0.31, 10.3, 5.93], [8.87, 6.26, 8.8], [12.87, 11.99, 0.95], [9.74, 9.52, 8.72], [8.25, 10.21, 2.94], [4.73, 3.41, 12.22], [14.26, 12.26, 9.97], [3.24, 12.4, 8.6], [6.18, 10.5, 7.08], [2.9, 11.49, 3.42], [10.6, 6.42, 9.84], [13.37, 0.3, 5.72], [11.11, 5.72, 6.36], [2.53, 10.03, 11.38], [8.69, 8.45, 3.85], [0.84, 2.44, 14.03], [11.67, 12.02, 6.23], [7.67, 8.77, 13.69]], "Sb": [[8.66, 10.9, 7.01], [5.08, 7.53, 5.49], [1.52, 7.68, 5.38], [0.03, 10.54, 3.45], [1.33, 10.51, 9.21], [12.31, 9.54, 6.07]], "Te": [[1.38, 13.27, 0.35], [11.06, 10.82, 12.51], [7.88, 4.98, 11.76], [3.76, 3.02, 6.37], [11.83, 3.77, 0.5], [8.36, 8.96, 11.34], [14.19, 7.07, 8.41], [10.31, 2.28, 13.07], [3.18, 11.23, 0.76], [1.91, 14.21, 8.06], [13.83, 11.89, 13.17], [2.32, 2.1, 1.43], [11.96, 10.86, 9.41], [6.93, 11.38, 14.39], [10.4, 1.48, 3.33], [8.74, 5.09, 5.97], [4.56, 4.34, 0.86], [14.23, 13.93, 3.68], [0.39, 3.3, 7.24], [6.9, 1.73, 4.18], [12.36, 0.2, 12.86], [2.45, 5.98, 1.83], [14.09, 5.62, 1.93], [11.81, 0.94, 8.99], [8.83, 0.33, 0.02], [9.98, 1.24, 6.93], [13.72, 5.55, 12.11], [6.7, 2.01, 13.19], [2.06, 5.73, 11.92], [12.58, 2.68, 4.9], [3.54, 11.99, 12.37], [9.58, 13.42, 11.52], [5.85, 10.68, 3.39], [8.27, 3.73, 9.31], [7.55, 0.78, 10.15], [5.11, 8.1, 13.51], [4.81, 6.88, 9.51], [12.44, 3.73, 8.78], [1.79, 5.11, 8.82], [5.61, 6.89, 1.48], [2.14, 7.67, 13.91], [5.91, 9.3, 10.19], [10.45, 11.69, 0.6]]}}, "density": {"method": "The volume that VASP's r²SCAN+rVV10 gave after the learned potential's quench.", "known_error": "It was about 4% under the measured density in 32 chalcogenide glasses and films.", "g_per_cm3": 4.28}, "thermal_conductivity": {"method": "Calculated by the harmonic theory of Allen and Feldman, in r²SCAN+rVV10 without spin, by our plane-wave PAW DFT code. That relaxed the cell's atoms again at its volume, to 0.003 eV/Å, and found its force constants by perturbation theory, at 300 eV and Γ. They were interpolated to 4×4×4 wavevectors. The long-ranged forces of the Born charges are left out in this cell, where the filled and empty levels at that k-point, which may be a defect's, lie within 0.5 eV, and the levels there are smeared by 0.05 eV. A mode's diffusivity sums its couplings to the others by the heat flux, and we gave that sum's delta function a Gaussian's standard deviation of 0.39 meV, which is four spacings of the lower half of the modes. The modes have Bose–Einstein statistics, and the structure is frozen at every temperature. Anharmonicity, the long free paths of sound waves, any electrons' heat and a film's interfaces are left out.", "known_error": "It usually reads low, and it failed its check on changes. For about 35 chalcogenide glasses and films at room temperature, it gave a median of about 0.75 of the measured value, and 0.6 to 1.15 for eight in ten. Most bulk selenides read about 0.7, as did Ge₂Sb₂Te₅, the best-measured film, while one laboratory's films and two Te-rich glasses mostly read high. It followed the changes among bulk Ge–Ga–Se glasses, but among like tellurides it did worse than assuming none. Other temperatures are unchecked, and many such glasses soften or crystallise below 600 K.", "at_300_k_w_per_m_k": 0.139, "along_x_y_and_z_at_300_k_w_per_m_k": [0.151, 0.134, 0.131], "by_temperature_w_per_m_k": {"100 K": 0.127, "150 K": 0.134, "200 K": 0.137, "250 K": 0.138, "300 K": 0.139, "400 K": 0.14, "500 K": 0.14, "600 K": 0.14}}, "run_times": ["r²SCAN+rVV10 relaxation, perturbation theory and Allen–Feldman sums in our DFT code (99 atoms): 772 s on 16 vCPUs (AMD EPYC)."]}